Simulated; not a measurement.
{"formula": "GdS2Br2", "space_group": "P-1", "property": "magnetic ground state among collinear orders", "method": {"name": "r²SCAN+rVV10", "program": "dft", "known_error": "On compounds whose moments are Gd's in our tests, it told rightly whether a magnet has a net moment or is an antiferromagnet in 74 of 88, and gave a net moment to 14 of the 68 antiferromagnets. Its competing phases and elements may have used any of our builds. Put on one zero, their energies agreed within 0.13 meV per atom in nine of ten, but about one magnetic run in fifty ended in another state."}, "notes": ["The moments are spins alone, and a site's is that within a sphere whose radius is about 0.4 of its atom's shortest bond.", "The gap in r²SCAN+rVV10 is typically 20 to 30% too narrow, by our tests."], "caution": "Some of these results are doubtful; see the notes after them.", "values": {"magnetic_order": "antiferromagnetic", "kind_of_order_is_decided_in_this_method": false, "net_moment_μB_per_formula_unit": 0.0, "site_moments_μB": {"Gd": [6.97, -6.97]}, "list_of_orders": [{"order": "the ground state's order (spins opposed in all of the Gd–Gd pairs at 4.29 Å, all at 4.30 Å, all at 4.53 Å and all at 6.43 Å)", "energy_meV_per_magnetic_atom": -0.4}, {"order": "spins opposed in all of the Gd–Gd pairs at 4.29 Å, all at 4.30 Å, all at 4.53 Å and none at 6.43 Å", "energy_meV_per_magnetic_atom": -0.4}, {"order": "spins opposed in all of the Gd–Gd pairs at 4.29 Å, all at 4.30 Å, none at 4.53 Å and all at 6.43 Å", "energy_meV_per_magnetic_atom": -0.4}, {"order": "spins opposed in all of the Gd–Gd pairs at 4.29 Å, all at 4.30 Å, none at 4.53 Å and none at 6.43 Å", "energy_meV_per_magnetic_atom": -0.3}, {"order": "parallel spins", "energy_meV_per_magnetic_atom": 0}]}, "structure": {"cell": {"a": 7.362, "b": 7.691, "c": 7.515, "alpha": 117.46, "beta": 89.3, "gamma": 118.65}, "sites": [["Gd", "2i", 0.1667, 0.3349, 0.4983], ["S", "2i", 0.0475, 0.1559, 0.7682], ["S", "2i", 0.2114, 0.9651, 0.4385], ["Br", "2i", 0.1453, 0.7187, 0.7822], ["Br", "2i", 0.413, 0.3893, 0.2164]], "relaxed_in": "r²SCAN+rVV10", "starting_structure": "a calculated one from the Alexandria database"}, "ground_state": {"method": "r²SCAN+rVV10", "program": "dft", "energy_above_hull_meV_per_atom": 66}, "notes_on_the_results": {"notes": ["By their coarse meshes of k-points, the list's energies can be several meV off.", "The lowest orders that were compared lie within 1 meV per magnetic atom of each other, so in this method the crystal would order only below about 10 K, if at all, unless other pairs of spins couple more strongly.", "The magnetic order is undecided, since the lowest states are too close to rank with confidence. One of them has a net moment of 7.0 μB per formula unit, and the values are for another. Spins are opposed in all of the Gd–Gd pairs at 4.29 Å and in all at 4.30 Å. The spins form alternating (1 −1 0) layers, 2.1 to 4.1 Å apart.", "This is the lowest state found from 21 collinear starts. The list's distances and energies, per Gd, are from rougher runs with fewer k-points, on the structure relaxed from parallel spins. With the full k-points, and relaxed only where that promised a gain, this state lies 0.4 meV per Gd below parallel spins. Relaxing this order promised next to no gain, so its structure is the one to which the parallel start relaxed. The gap depends on the order: in r²SCAN+rVV10 and on the same k-points, another state, with a net moment of 7.0 μB per formula unit, has a gap that is 0.08 eV narrower. The list leaves out further states, from −0.3 up."]}}